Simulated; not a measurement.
{"formula": "CoPtSbO6", "space_group": "P4_2nm", "property": "Mössbauer parameters", "of": {"nucleus": "121Sb"}, "method": {"name": "r²SCAN", "program": "dft", "known_error": "In our tests its isomer shifts missed 16 measured ones by 0.5 mm/s on average, and its quadrupole couplings missed 83 measured ones of various elements, three of them Sb's, by 10% in the median."}, "notes": ["The parameters are for atoms at rest. Velocities are for the γ ray of 37.13 keV. They are calculated without the U, on the structure and in the magnetic order that r²SCAN+U gave. The coupling is eQVzz, for the ground level's tabulated quadrupole moment Q of −543 mb (Stone, IAEA, INDC(NDS)-0833, 2021).", "The hyperfine field rests on the calculated magnetic order, leaves out its orbital and dipolar parts, and isn't given as a value. At Sb in Pd₂MnSb it was 15% too large (Phys. Rev. C 13, OSTI 7362589).", "The isomer shift is against InSb, from the density at the nucleus by a straight line that is fitted to the measured shifts of 16 sites. In our tests that line put InSb itself at +0.47 mm/s, and not at zero. How well it ranks similar crystals hasn't been tested.", "Spin–orbit coupling is left out, which can move the gradients at and beside Pt and Sb. In our tests it moved some heavy elements' by next to nothing, and Bi's in Bi₂Se₃ by over half.", "The gradients are those of the magnetic state, whose order, uneven filling of the orbitals or slight distortion can give a site a gradient or an asymmetry that the structure's symmetry forbids.", "The remaining notes are on the crystal's structure and ground state.", "In our tests on oxides, the gap in r²SCAN with a U missed measured ones by 0.5 eV on average, and was about as often too wide as too narrow.", "r²SCAN+U can choose the wrong magnetic order, or give one to a crystal that really has none."], "caution": "The crystal's structure or ground state is in some doubt; see the notes after the results.", "structure": {"cell": {"a": 4.573, "c": 9.337}, "sites": [["Co", "2a", 0, 0, 0], ["Pt", "2a", 0, 0, 0.335], ["Sb", "2a", 0, 0, 0.6698], ["O", "4c", 0.1917, 0.1917, 0.1668], ["O", "4c", 0.1927, 0.1927, 0.8354], ["O", "4c", 0.1945, 0.1945, 0.503]], "relaxed_in": "r²SCAN+U (U = 2.3 eV on Co)", "starting_structure": "a guess, made by putting other elements into another crystal's structure, and relaxing or resizing it with learned potentials"}, "values": {"sites": {"Sb": {"isomer_shift_mm_per_s": 7.14, "quadrupole_coupling_mm_per_s": -2.51, "Vzz_1e21_V_per_m2": 5.73, "asymmetry": 0.67, "Vzz_axis": "at right angles to c", "contact_hyperfine_field_T": null}}}, "ground_state": {"method": "r²SCAN+U", "program": "dft", "energy_above_hull_meV_per_atom": 12, "magnetic_order": "antiferromagnetic", "kind_of_order_is_decided_in_this_method": false}, "notes_on_the_results": {"notes": ["At Sb the calculation gives a contact hyperfine field of size 1.3 T.", "By Löwdin's projections, Sb's valence shell holds 1.03 s and 1.74 p electrons, of which the p orbital along the axis of Vzz holds 0.57 electrons, and the two across it 0.59 each on average. These counts move charge from anions to cations, so they compare only between sites with like neighbours, and to about 0.03 electron. In our tests an imbalance of under 0.2 electron followed the gradient poorly. In a few test crystals an s electron was worth about −19 mm/s of shift, and a p electron +1.", "The remaining notes are on the crystal's structure and ground state.", "The electrons with a U may settle in several states, and this is the lowest that a search found in this cell."]}, "run_times": {"this_property": ["r²SCAN single point, 3 runs (36 atoms, spin-polarised): from 54 s (24 k-points) to 3.3 min (96 k-points) on 16 vCPUs (AMD EPYC), summing to 7.3 min.", "r²SCAN single point with electric field gradients (36 atoms, 96 k-points, spin-polarised): 3.5 min on 16 vCPUs (AMD EPYC).", "Together these used 2.9 vCPU-hours."]}}